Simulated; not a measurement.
{"formula": "CsKFe4S6", "space_group": "Amm2", "property": "relaxed structure and formation energy", "method": {"name": "r²SCAN", "program": "dft", "known_error": "On compounds other than oxides and halides in our tests, it missed measured formation enthalpies by 0.06 eV per atom and volumes by 1.6% on average. Its competing phases and elements may have used any of our builds. Put on one zero, their energies agreed within 0.13 meV per atom in nine of ten, but about one magnetic run in fifty ended in another state."}, "notes": ["A learned potential took the relaxation's first steps, and DFT finished it. No distortion of lower symmetry was looked for, except any that an order of spins or orbitals brings, so the crystal may be unstable against one.", "The hull is built from a list of measured and predicted phases of these elements, in the same method. Most of those were relaxed by a learned potential and then loosely by DFT, which in a few left the potential's cell as it was.", "In our tests the cohesive energies of 22 transition metals missed by 0.4 eV per atom on average, and a compound carries its elements' errors in proportion.", "A label such as S1 counts that element's sites, in the structure's order.", "Our list of phases has no other structure of this formula, so none was compared.", "The relaxed crystal is itself among the listed phases, one from the Materials Project.", "Its gap is called direct or indirect in the zone of the magnetic cell, which is twice as large as the crystal's primitive cell and folds its bands.", "r²SCAN can choose the wrong magnetic order, or give one to a crystal that really has none."], "caution": "Some of these results are doubtful; see the notes after them.", "values": {"formation_energy_eV_per_atom": -0.93, "energy_above_hull_meV_per_atom": 5, "cohesive_energy_eV_per_atom": 4.09, "band_gap_eV": 1.39, "gap_is_direct": false, "least_direct_gap_eV": 1.42, "density_g_per_cm3": 3.29, "volume_Å3_per_atom": 24.75, "magnetic_order": "antiferromagnetic", "kind_of_order_is_decided_in_this_method": true, "net_moment_μB_per_formula_unit": 0.0, "dimensions_of_bonding": 3, "is_polar": true, "nearest_neighbours_Å": {"Fe–S": 2.21, "K–S": 3.46, "Cs–S": 3.58}, "neighbours": {"Cs": "10 S at 3.58 to 3.80 Å", "K": "10 S at 3.46 to 4.02 Å [2 more S at 4.71 Å]", "Fe": "4 S (2 at 2.21, 1 at 2.31 and 1 at 2.32 Å) and 3 Fe (1 at 2.67 and 2 at 2.75 Å) [FeS₄ tetrahedron, angles 105 to 115°]", "S1": "4 Fe at 2.31 Å and 2 K at 3.68 Å", "S2": "4 Fe at 2.32 Å and 2 Cs at 3.73 Å", "S3": "2 Fe at 2.21 Å (77° apart), 2 K at 3.54 Å and 2 Cs at 3.67 and 3.80 Å", "S4": "2 Fe at 2.21 Å (77° apart), 2 K at 3.46 and 4.02 Å and 2 Cs at 3.58 Å"}, "lowest_mixture_of_other_formulas": [{"formula": "CsFe2S3", "space_group": "Cmcm", "share_of_atoms": 0.5, "formation_energy_eV_per_atom": -0.96, "structure_is_from": "the Materials Project"}, {"formula": "KFe2S3", "space_group": "Cmcm", "share_of_atoms": 0.5, "formation_energy_eV_per_atom": -0.91, "structure_is_from": "the Materials Project"}], "energy_above_that_mixture_meV_per_atom": 5}, "structure": {"cell": {"a": 5.502, "b": 9.296, "c": 11.612}, "sites": [["Cs", "2a", 0, 0, 0], ["K", "2b", 0.5, 0, 0.3483], ["Fe", "8f", 0.2498, 0.1437, 0.6708], ["S", "2a", 0, 0, 0.5594], ["S", "2b", 0.5, 0, 0.7832], ["S", "4d", 0, 0.2222, 0.2749], ["S", "4e", 0.5, 0.2355, 0.0583]], "relaxed_in": "r²SCAN", "before_relaxation": {"source": "a calculated one from the Materials Project", "space_group": "Amm2", "cell": {"a": 5.182, "b": 9.193, "c": 11.468}, "sites": [["Cs", "2a", 0, 0, 0], ["K", "2b", 0.5, 0, 0.3408], ["Fe", "8f", 0.2495, 0.1384, 0.6715], ["S", "2a", 0, 0, 0.5651], ["S", "2b", 0.5, 0, 0.7777], ["S", "4d", 0, 0.2274, 0.2737], ["S", "4e", 0.5, 0.2363, 0.0644]]}}, "notes_on_the_results": {"notes": ["Through its 4 S, Fe shares edges with 3 Fe, and corners with 2 Fe (Fe–S–Fe 112°). That count leaves out Cs and K.", "The formation energy is relative to bcc Cs, bcc K, ferromagnetic bcc Fe and orthorhombic S₈.", "Without a U, the gap in r²SCAN of a compound with moments on an open d shell can be several times too narrow."]}, "run_times": {"relaxation_and_ground_state": ["The learned potential PET-OMat, first guess at the structure, which DFT may not use (12 atoms): 8 s on 4 vCPUs (Intel Xeon).", "r²SCAN single point, 2 runs (12 atoms): 33 s (180 k-points, light settings) and 39 s (45 k-points, spin-polarised) on 4 vCPUs (Intel Xeon).", "r²SCAN single point, 30 runs (spin-polarised): from 14 s (12 atoms, 192 k-points, light settings) to 82 s (24 atoms, 90 k-points, light settings) on 16 vCPUs (Intel Xeon), summing to 17 min.", "r²SCAN relaxation, 8 runs: from 16 s (12 atoms, 168 k-points, 3 steps) to 85 s (12 atoms, 128 k-points, spin-polarised, 11 steps) on 16 vCPUs (Intel Xeon), summing to 6.2 min.", "r²SCAN single point with band energies, 2 runs (24 atoms, 72 k-points, spin-polarised): 83 s (bands at 59 k-points) and 86 s (bands at 40 k-points) on 16 vCPUs (Intel Xeon).", "Together these used 7.0 vCPU-hours."]}}